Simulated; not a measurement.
{"formula": "CaCO3", "space_group": "R-3c", "property": "Seebeck coefficient against doping and temperature", "of": {"carriers": "holes"}, "method": {"name": "Boltzmann equation at a constant relaxation time, on r²SCAN's bands with spin–orbit coupling", "program": "The DFT code and BoltzTraP2 26.3.1", "known_error": "In our only tests with gaps over 1 eV in r²SCAN, on three oxides and TiCoSb, whose gaps reach 2.2 eV, it fell short of all 14 measured coefficients, typically by a third."}, "notes": ["BoltzTraP2 interpolated the bands from 165 k-points that symmetry leaves distinct, and misses further points near the edges by about 1 meV.", "Each mass is that of one parabolic band with as many holes and the same conductivity or Seebeck coefficient.", "The values without an axis are for grains of all orientations side by side.", "While one sign of carrier conducts, the coefficient depends on how the relaxation time changes with energy, and not on its length. The second set of values has scattering in proportion to the density of states, which in doped crystals missed measurements by more, nearly always falling short, and sometimes had the wrong sign.", "Doping only moves the Fermi level in the static crystal's bands, which is crude at 10²¹ per cm³. Phonon drag and polarons are left out, and whether the crystal can be so doped or so heated isn't calculated.", "The remaining notes are on the crystal's structure and ground state.", "The gap in r²SCAN is typically 20 to 30% too narrow, by our tests."], "caution": "Some of these results are doubtful; see the notes after them.", "structure": {"cell": {"a": 5.003, "c": 16.966}, "sites": [["Ca", "6b", 0, 0, 0], ["C", "6a", 0, 0, 0.25], ["O", "18e", 0.2571, 0, 0.25]], "relaxed_in": "r²SCAN", "starting_structure": "a calculated one from the Materials Project"}, "values": {"net_doping_per_cm3": [1e+18, 1e+19, 1e+20, 1e+21], "seebeck_coefficient_microvolt_per_K": {"300 K": [760, 562, 365, 176], "600 K": [830, 632, 434, 237], "900 K": [860, 662, 463, 264]}, "seebeck_coefficient_with_scattering_by_density_of_states_microvolt_per_K": {"300 K": [700, 502, 306, 128], "600 K": [792, 594, 396, 204], "900 K": [842, 644, 446, 250]}, "seebeck_coefficient_by_axis_microvolt_per_K": {"a": {"300 K": [763, 565, 368, 179], "600 K": [834, 635, 437, 240], "900 K": [862, 664, 466, 267]}, "c": {"300 K": [743, 544, 347, 156], "600 K": [806, 608, 409, 212], "900 K": [840, 642, 443, 245]}}, "conductivity_over_relaxation_time_1e18_per_ohm_m_s": {"300 K": [0.0083, 0.083, 0.82, 7.7], "600 K": [0.0062, 0.062, 0.61, 5.8], "900 K": [0.0048, 0.048, 0.48, 4.6]}, "conductivity_over_relaxation_time_by_axis_1e18_per_ohm_m_s": {"a": {"300 K": [0.011, 0.11, 1.1, 9.9], "600 K": [0.0081, 0.081, 0.8, 7.7], "900 K": [0.0064, 0.064, 0.64, 6.1]}, "c": {"300 K": [0.0037, 0.037, 0.37, 3.2], "600 K": [0.0023, 0.023, 0.23, 2.1], "900 K": [0.0016, 0.016, 0.16, 1.5]}}, "fermi_level_below_the_valence_band_top_eV": {"300 K": [-0.17, -0.11, -0.05, 0.02], "600 K": [-0.39, -0.27, -0.15, -0.03], "900 K": [-0.64, -0.46, -0.28, -0.09]}, "conductivity_mass_in_electron_masses": {"300 K": [3.4, 3.4, 3.4, 3.7], "600 K": [4.6, 4.6, 4.6, 4.8], "900 K": [5.9, 5.9, 5.9, 6.1]}, "seebeck_mass_in_electron_masses": {"300 K": [7.9, 7.9, 7.9, 7.8], "600 K": [6.8, 6.8, 6.8, 6.6], "900 K": [5.7, 5.7, 5.7, 5.5]}, "highest_power_factor_over_relaxation_time_1e10_W_per_m_K2_s": {"300 K": 24, "600 K": 33, "900 K": 32}, "doping_at_that_power_factor_per_cm3": {"300 K": 1e+21, "600 K": 1e+21, "900 K": 1e+21}, "seebeck_coefficient_at_that_power_factor_microvolt_per_K": {"300 K": 176, "600 K": 237, "900 K": 264}, "gap_of_these_bands_eV": 5.8}, "ground_state": {"method": "r²SCAN", "program": "dft", "energy_above_hull_meV_per_atom": 0, "magnetic_order": "none"}, "notes_on_the_results": {"notes": ["The bands have a gap of 5.80 eV, against a gap of 5.80 eV without spin–orbit coupling.", "Within 0.3 eV of their top, the valence bands have maxima at the zone-boundary point k = (0, 0.5, 1) (3 valleys). Here k is in the reciprocal axes of the conventional cell. Valleys with a barrier of under 15 meV between them count as one.", "The highest power factor is sought among the dopings of 10¹⁷ to 10²¹ per cm³ that give the coefficient the carriers' own sign, and leave the Fermi level within 0.5 eV of the gap. At 300, 600 and 900 K it is still rising at one of those limits.", "The remaining notes are on the crystal's structure and ground state.", "The crystal's relaxation began in space group P2_1/c with 20 atoms in the primitive cell, and ended within 0.03 Å of the higher symmetry of space group R-3c."]}, "run_times": {"this_property": ["r²SCAN+SOC single point with band energies, 2 runs (10 atoms, 108 k-points): 7 s (bands at 40 k-points) and 20 s (bands at 155 k-points) on 16 vCPUs (AMD EPYC).", "r²SCAN+SOC single point with band energies (10 atoms, 108 k-points, bands at 10 k-points): 9 s on 4 vCPUs (AMD EPYC).", "BoltzTraP2, band interpolation and Boltzmann transport (10 atoms, 7 bands, 165 irreducible k-points): 6 s on 4 vCPUs (AMD EPYC).", "BoltzTraP2, band interpolation and search for valleys (10 atoms, 7 bands, 165 irreducible k-points): 3 s on 4 vCPUs (AMD EPYC).", "Together these used 8.4 vCPU-minutes."]}}